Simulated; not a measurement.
{"material": "amorphous SiO₂", "defect": "As in place of O", "method": "These results are calculated by density functional theory, in the hybrid HSE06 unless a key names another functional. The film is modelled by 6 periodic cells, with no surface, which were chosen from 12 for a low energy, a wide gap and few dangling bonds. First the learned potential PET-MAD-S 1.6 quenched them from the melt at about 80 K/ps, with springs to keep hot anions from pairing. r²SCAN then aged each by keeping whichever of over 100 local disturbances lowered it, and r²SCAN+rVV10 relaxed it to zero stress. Plain r²SCAN then relaxed its atoms once more. Each site is a random O atom of a cell. The film only relaxes about the defect, and isn't melted or annealed with it, so an impurity that was there during growth may be bonded otherwise. Our plane-wave PAW DFT code relaxed each charge at fixed volume and spin, first in r²SCAN (500 eV) from distorted starts and from the neighbouring charges' structures, and then in HSE06 (450 eV) from the best of those, at the k-point (¼, ¼, ¼), with Γ too for the band edges. Spin–orbit coupling and zero-point motion are left out. Charged cells have Kumagai and Oba's correction, and vertical levels that of Gake et al., both in our own code, with the film's dielectric constants from perturbation theory in r²SCAN, at Γ in one to three of its cells.", "known_error": "In our tests, mostly on vacancies, H and main-group guests in oxides and nitrides, a site's thermodynamic level in HSE06 moved by 0.05 eV in VASP at the same structures (root mean square), by 0.2 in a cell four times as large, and by 0.2 with 60% more starts, which moved a mean of six sites by 0.1. Most hardly moved, and a few by 1 eV or more. Those starts moved HSE06's vertical levels by 0.4 eV, and formation energies in both HSE06 and r²SCAN by 0.2, apart from two sites in Si₃N₄. Where we compared them, HSE06's gaps of such cells lay from about 1.5 eV under measured ones (SiO₂ and AlN) to about 1 over (Nb₂O₅), so whether a level near an edge is in a real film's gap isn't settled.", "check_against_measurements": "In HSE06, eleven vertical levels in amorphous oxides were 0.9 eV from measured absorption, photoemission and detrapping energies (root mean square), which misses our bar of 0.6, though an absorption also has the attraction that these leave out. The error in a change was 1.2 eV, against 2.1 for predicting none. HSE06's thermodynamic levels in two silicate glasses failed against redox potentials in melts: under 80% of pairs were in order, and changes were worse than predicting none. A melt compensates each charge and these cells don't, and the errors follow the defect's charge, by about 1 eV for each unit.", "warnings": ["Some of these results are doubtful; see the notes after them."], "definitions": "A level is the Fermi level at which two relaxed charges are equal in energy, whatever barrier lies between them. A vertical level keeps the atoms of its first charge, and has no attraction between electron and hole. Each method's edges are its own highest filled and lowest empty levels of the same cell with nothing added. They can be tail states, and they and the film's own traps can lie on the miscoordinated atoms that a fast quench leaves. U is the level at which a charge gains an electron less that at which it loses one. It is given only at sites where every carrier is on or beside the defect, so its mean needn't be the difference of the mean levels. A carrier counts as spread if under about half of it lies in a sphere of 15 atoms' volume. So small a cell can't hold a shallow, hydrogen-like state. A state with no unpaired electron is spin-restricted. Each method has its own state of each charge, which is the lowest that it found, except that one with a spread carrier has to be 0.7 eV lower to count, and one with a carrier trapped elsewhere 0.5 eV. Charges that weren't tried can be lower, as the film itself can trap further carriers. A bond is any contact within 0.45 Å of the covalent radii's sum that no third atom bridges at over 80°. Formation energies have the Fermi level at the method's own valence edge, and exchange atoms with black As and O₂ molecules. They leave out what the glass itself gained, where undoing the defect shows a gain. An atom's spin or share is that in its Voronoi cell.", "charges_tried": ["+1", "0", "−1"], "site": "2 of 6", "place_angstrom": [7.17, 10.68, 3.38], "bonds_of_the_O_that_was_there_in_r2scan": "Si at 1.60, Si at 1.62 Å", "the_host_cells_atoms_by_number_of_bonds_in_r2scan": {"O": {"2": 72}, "Si": {"4": 36}}, "structure_before_relaxing_made_from_the_r2scan_host": {"lattice_angstrom": [[11.727, 0.015, -0.007], [0.015, 11.403, 0.171], [-0.007, 0.171, 11.573]], "positions_angstrom": {"O1": [3.82, 2.45, 1.67], "O2": [4.86, 1.62, 11.24], "O3": [5.85, 9.45, 1.54], "O4": [0.85, 3.22, 7.81], "O5": [8.36, 8.76, 2.03], "O6": [6.43, 3.31, 5.99], "O7": [9.11, 4.17, 11.43], "O8": [11.18, 3.27, 10.03], "O9": [3.22, 9.47, 1.35], "O10": [8.32, 3.77, 4.19], "O11": [1.16, 5.36, 11.24], "O12": [7.91, 1.78, 7.53], "O13": [8.79, 6.46, 0.84], "O14": [11.63, 5.28, 2.88], "O15": [5.78, 6.83, 11.23], "O16": [3.09, 5.37, 9.44], "O17": [7.32, 2.04, 10.7], "O18": [3.64, 5.29, 0.4], "O19": [8.17, 5.28, 6.36], "O20": [9.35, 11.15, 6.89], "O21": [2.46, 0.52, 0.26], "O22": [4.16, 6.84, 4.23], "O23": [1.59, 3.27, 2.78], "O24": [9.71, 1.6, 11.51], "O25": [4.35, 0.02, 2.32], "O26": [10.11, 4.2, 7.78], "O27": [1.82, 3.36, 5.32], "O28": [9.74, 2.1, 5.67], "O29": [3.39, 2.97, 7.4], "O30": [10.5, 1.63, 8.13], "O31": [2.71, 7.66, 7.98], "O32": [7.91, 6.12, 9.99], "O33": [2.26, 5.29, 6.94], "O34": [10.15, 9.5, 11.03], "O35": [11.37, 3.28, 1.02], "O36": [10.45, 6.17, 10.46], "O37": [9.48, 6.71, 3.33], "O38": [6.07, 1.78, 3.05], "O39": [0.41, 8.67, 6.94], "O40": [2.91, 10.07, 10.35], "O41": [8.49, 11.21, 10.05], "O42": [2.39, 10.21, 7.74], "O43": [5.48, 5.63, 2.1], "O44": [10.49, 5.0, 5.21], "O45": [3.56, 0.79, 8.89], "O46": [9.61, 8.83, 5.98], "O47": [8.69, 1.38, 3.32], "O48": [3.83, 4.37, 3.79], "O49": [10.86, 8.05, 1.54], "O50": [5.88, 4.16, 11.47], "O51": [2.65, 8.63, 5.55], "O52": [0.72, 6.24, 8.84], "O53": [0.58, 7.9, 10.9], "O54": [0.8, 9.96, 0.5], "O55": [4.88, 9.89, 8.46], "O56": [7.2, 9.56, 7.13], "O57": [11.51, 7.32, 4.8], "O58": [6.25, 5.4, 4.52], "O59": [7.83, 11.16, 0.94], "O60": [7.63, 8.71, 10.56], "O61": [7.03, 0.81, 5.27], "O62": [10.34, 6.71, 7.13], "O63": [10.8, 2.86, 3.47], "O64": [5.33, 1.24, 7.14], "O65": [3.54, 1.84, 4.09], "O66": [5.32, 2.93, 9.14], "O67": [4.46, 9.29, 3.81], "O68": [5.12, 8.33, 6.26], "O69": [9.31, 9.15, 8.58], "O70": [6.15, 7.63, 8.66], "O71": [2.7, 3.19, 10.94], "Si72": [8.33, 0.85, 11.11], "Si73": [0.28, 6.41, 10.38], "Si74": [0.06, 3.68, 2.53], "Si75": [5.88, 2.74, 10.65], "Si76": [4.47, 9.85, 2.3], "Si77": [10.8, 6.07, 4.03], "Si78": [5.82, 8.86, 7.63], "Si79": [11.47, 8.79, 0.22], "Si80": [9.37, 1.3, 7.03], "Si81": [6.67, 1.8, 6.49], "Si82": [3.46, 10.57, 8.91], "Si83": [10.33, 3.1, 11.4], "Si84": [8.88, 9.63, 10.06], "Si85": [6.84, 7.34, 10.1], "Si86": [11.11, 3.1, 8.43], "Si87": [3.4, 1.83, 0.23], "Si88": [8.82, 9.66, 7.13], "Si89": [2.02, 8.8, 7.04], "Si90": [7.33, 9.98, 1.93], "Si91": [4.92, 5.55, 3.63], "Si92": [2.36, 10.31, 0.25], "Si93": [4.12, 8.26, 4.99], "Si94": [10.93, 7.91, 6.2], "Si95": [4.49, 1.52, 2.82], "Si96": [7.23, 0.81, 3.68], "Si97": [7.3, 4.45, 5.26], "Si98": [9.41, 2.56, 4.17], "Si99": [9.04, 5.75, 11.09], "Si100": [2.69, 3.24, 3.97], "Si101": [2.24, 6.15, 8.3], "Si102": [2.64, 4.81, 10.9], "Si103": [4.38, 2.0, 8.19], "Si104": [9.36, 7.51, 1.93], "Si105": [5.25, 5.38, 0.51], "Si106": [9.77, 5.28, 6.65], "Si107": [2.07, 3.68, 6.87], "As108": [7.17, 10.68, 3.38]}}, "gap_in_hse06_ev": 7.51, "gap_in_r2scan_ev": 6.36, "levels": [{"charges": "+1/0", "above_valence_edge_in_hse06_ev": 2.83, "below_conduction_edge_in_hse06_ev": 4.68, "above_valence_edge_in_r2scan_ev": 1.85}, {"charges": "0/−1", "above_valence_edge_in_hse06_ev": 5.02, "below_conduction_edge_in_hse06_ev": 2.49, "above_valence_edge_in_r2scan_ev": 4.12}], "vertical_levels": [{"from_charge": "+1", "to_charge": "0", "above_valence_edge_in_hse06_ev": 5.09, "below_conduction_edge_in_hse06_ev": 2.42}, {"from_charge": "0", "to_charge": "+1", "above_valence_edge_in_hse06_ev": 1.25, "below_conduction_edge_in_hse06_ev": 6.26}, {"from_charge": "0", "to_charge": "−1", "above_valence_edge_in_hse06_ev": 6.02, "below_conduction_edge_in_hse06_ev": 1.5}, {"from_charge": "−1", "to_charge": "0", "above_valence_edge_in_hse06_ev": 4.06, "below_conduction_edge_in_hse06_ev": 3.46}], "u_by_charge_in_hse06_ev": {"0": 2.2}, "states_in_hse06": [{"charge": "+1", "unpaired_electrons": 0, "carriers": "on or beside the defect", "lowest_of_the_charges_tried_at_fermi_levels": "below 2.83 eV", "formation_energy_in_r2scan_ev": 4.94, "correction_included_in_hse06_ev": 0.57, "bonds_of_the_added_As": "O at 2.07, Si at 2.34, Si at 2.39 Å", "new_bonds_between_anions": ["O67–As108 at 2.07 Å"], "other_minima": [{"uncorrected_energy_over_this_in_hse06_ev": 1.1, "unpaired_electrons": 2}], "unpaired_electrons_tried_in_either_method": [0, 2], "starts": {"HSE06": 2, "r²SCAN": 13}, "largest_force_ev_per_angstrom": 0.035, "relaxed_positions_of_atoms_that_moved_over_0.15_angstrom": {"O1": [3.52, 2.43, 1.7], "O2": [4.83, 1.63, 11.42], "O3": [5.73, 9.62, 1.32], "O4": [0.98, 3.35, 7.96], "O5": [8.23, 8.58, 1.69], "O6": [6.39, 3.55, 6.41], "O8": [11.11, 3.11, 9.93], "O10": [8.07, 3.67, 4.35], "O12": [8.15, 1.94, 7.53], "O13": [8.96, 6.33, 0.71], "O14": [11.5, 5.31, 2.73], "O16": [3.2, 5.5, 9.45], "O22": [4.15, 6.98, 4.16], "O23": [1.35, 3.27, 2.93], "O25": [4.12, 0.02, 2.5], "O26": [10.2, 4.14, 7.63], "O27": [1.73, 3.42, 5.44], "O28": [9.81, 2.0, 5.47], "O30": [10.74, 1.59, 7.85], "O31": [2.84, 7.71, 7.78], "O33": [2.48, 5.29, 6.97], "O36": [10.48, 6.04, 10.21], "O38": [5.81, 1.83, 3.04], "O39": [0.53, 8.68, 6.74], "O47": [8.4, 1.32, 3.31], "O48": [3.62, 4.49, 3.81], "O50": [5.92, 4.13, 11.65], "O51": [2.84, 8.93, 5.46], "O52": [0.86, 6.4, 8.76], "O56": [7.27, 9.49, 7.28], "O57": [11.45, 7.33, 4.66], "O58": [6.09, 5.38, 4.65], "O61": [6.88, 1.19, 5.38], "O62": [10.49, 6.68, 7.04], "O63": [10.4, 2.97, 3.16], "O64": [5.55, 1.28, 7.5], "O65": [3.37, 1.94, 4.15], "O66": [5.22, 3.0, 9.35], "O67": [4.93, 9.36, 3.78], "O69": [9.45, 9.25, 8.61], "Si74": [-0.11, 3.7, 2.43], "Si75": [5.86, 2.74, 10.82], "Si80": [9.49, 1.31, 6.88], "Si81": [6.74, 2.02, 6.75], "Si89": [2.11, 8.9, 6.93], "Si90": [7.28, 9.85, 1.79], "Si93": [4.26, 8.34, 4.99], "Si95": [4.22, 1.57, 2.86], "Si96": [6.92, 0.95, 3.82], "Si97": [7.2, 4.54, 5.42], "Si98": [9.2, 2.53, 4.08], "Si99": [9.1, 5.65, 10.93], "Si100": [2.51, 3.33, 4.05], "Si101": [2.38, 6.24, 8.26], "Si103": [4.41, 2.01, 8.35], "As108": [6.89, 9.97, 4.09]}}, {"charge": "0", "unpaired_electrons": 1, "carriers": "on or beside the defect", "lowest_of_the_charges_tried_at_fermi_levels": "above 2.83 eV and below 5.02 eV", "formation_energy_in_r2scan_ev": 6.79, "bonds_of_the_added_As": "Si at 2.27, Si at 2.29 Å", "atoms_with_most_spin": [{"atom": "As108", "spin": 0.78}], "unpaired_electrons_tried_in_either_method": [1], "starts": {"HSE06": 1, "r²SCAN": 12}, "largest_force_ev_per_angstrom": 0.035, "relaxed_positions_of_atoms_that_moved_over_0.15_angstrom": {"O1": [3.6, 2.34, 1.74], "O3": [5.78, 9.58, 1.43], "O4": [0.98, 3.3, 7.91], "O5": [8.25, 8.57, 1.65], "O6": [6.41, 3.62, 6.4], "O7": [9.11, 4.08, 11.29], "O10": [8.22, 3.79, 4.42], "O12": [8.13, 2.01, 7.56], "O13": [8.94, 6.27, 0.8], "O19": [8.25, 5.48, 6.41], "O20": [9.2, 11.19, 6.9], "O22": [4.02, 6.72, 4.37], "O23": [1.47, 3.32, 2.88], "O25": [4.12, -0.09, 2.5], "O28": [9.83, 1.99, 5.52], "O30": [10.7, 1.61, 7.94], "O33": [2.46, 5.31, 7.0], "O36": [10.46, 6.07, 10.29], "O38": [5.86, 1.72, 3.04], "O47": [8.5, 1.54, 3.22], "O50": [5.9, 4.14, 11.65], "O56": [7.22, 9.45, 7.24], "O61": [7.02, 1.32, 5.33], "O63": [10.59, 3.02, 3.33], "O64": [5.56, 1.32, 7.39], "O65": [3.37, 1.81, 4.16], "O66": [5.27, 2.99, 9.33], "O67": [4.53, 9.05, 3.68], "Si75": [5.87, 2.74, 10.82], "Si81": [6.77, 2.08, 6.7], "Si95": [4.29, 1.43, 2.88], "Si96": [7.1, 0.94, 3.78], "Si97": [7.28, 4.61, 5.45], "As108": [7.33, 10.08, 4.14]}}, {"charge": "−1", "unpaired_electrons": 0, "lowest_of_the_charges_tried_at_fermi_levels": "above 5.02 eV", "formation_energy_in_r2scan_ev": 10.91, "correction_included_in_hse06_ev": 0.26, "bonds_of_the_added_As": "Si at 2.20, Si at 2.21 Å", "unpaired_electrons_tried_in_either_method": [0], "starts": {"HSE06": 1, "r²SCAN": 8}, "largest_force_ev_per_angstrom": 0.049, "relaxed_positions_of_atoms_that_moved_over_0.15_angstrom": {"O1": [3.61, 2.32, 1.75], "O3": [5.79, 9.59, 1.4], "O4": [0.99, 3.3, 7.9], "O5": [8.21, 8.55, 1.64], "O6": [6.44, 3.65, 6.41], "O7": [9.12, 4.08, 11.28], "O10": [8.27, 3.82, 4.43], "O12": [8.15, 2.03, 7.56], "O13": [8.96, 6.26, 0.81], "O17": [7.29, 2.0, 10.86], "O19": [8.27, 5.5, 6.42], "O20": [9.21, 11.19, 6.92], "O22": [4.03, 6.65, 4.44], "O23": [1.48, 3.32, 2.88], "O25": [4.07, -0.12, 2.5], "O26": [10.24, 4.18, 7.69], "O28": [9.84, 1.98, 5.5], "O30": [10.71, 1.61, 7.92], "O33": [2.45, 5.32, 7.01], "O36": [10.46, 6.07, 10.3], "O38": [5.88, 1.68, 3.05], "O47": [8.47, 1.59, 3.16], "O50": [5.88, 4.14, 11.65], "O56": [7.21, 9.44, 7.24], "O61": [7.09, 1.39, 5.3], "O62": [10.52, 6.73, 7.13], "O63": [10.61, 3.02, 3.35], "O64": [5.57, 1.34, 7.35], "O65": [3.37, 1.78, 4.16], "O66": [5.3, 2.98, 9.33], "O67": [4.35, 8.93, 3.58], "Si75": [5.88, 2.73, 10.83], "Si81": [6.8, 2.1, 6.67], "Si95": [4.31, 1.39, 2.9], "Si97": [7.31, 4.62, 5.45], "Si107": [2.2, 3.73, 6.93], "As108": [7.28, 10.07, 4.19]}}], "notes_on_the_results": {"warnings": ["HSE06 often shares a hole between two O in silica, as at five of our six sites of Al there, where spin resonance finds it on one."]}}